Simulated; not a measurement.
{"formula": "LaYS2", "space_group": "P4/mmm", "property": "relaxed structure and formation energy", "method": {"name": "r²SCAN", "program": "dft", "known_error": "On compounds other than oxides and halides in our tests, it missed measured formation enthalpies by 0.06 eV per atom and volumes by 1.6% on average. Its competing phases and elements may have used any of our builds. Put on one zero, their energies agreed within 0.13 meV per atom in nine of ten, but about one magnetic run in fifty ended in another state."}, "notes": ["A learned potential took the relaxation's first steps, and DFT finished it. No distortion of lower symmetry was looked for, except any that an order of spins or orbitals brings, so the crystal may be unstable against one.", "The hull is built from a list of measured and predicted phases of these elements, in the same method. Most of those were relaxed by a learned potential and then loosely by DFT, which in a few left the potential's cell as it was.", "In our tests the cohesive energies of 22 transition metals missed by 0.4 eV per atom on average, and a compound carries its elements' errors in proportion.", "The states at the Fermi level are averaged over about 0.1 eV.", "A label such as S1 counts that element's sites, in the structure's order.", "The formation energy is relative to double hcp La, hcp Y (ferromagnetic in r²SCAN, unlike the real metal; the moments lower that metal by about 40 meV per Y atom) and orthorhombic S₈."], "structure": {"cell": {"a": 4.049, "c": 5.718}, "sites": [["La", "1a", 0, 0, 0], ["Y", "1d", 0.5, 0.5, 0.5], ["S", "1b", 0, 0, 0.5], ["S", "1c", 0.5, 0.5, 0]], "relaxed_in": "r²SCAN", "before_relaxation": {"source": "a calculated one from the Open Quantum Materials Database", "space_group": "P4/mmm", "cell": {"a": 4.044, "c": 5.713}, "sites": [["La", "1a", 0, 0, 0], ["Y", "1d", 0.5, 0.5, 0.5], ["S", "1b", 0, 0, 0.5], ["S", "1c", 0.5, 0.5, 0]]}}, "values": {"formation_energy_eV_per_atom": -2.297, "energy_above_hull_meV_per_atom": 57, "cohesive_energy_eV_per_atom": 5.79, "band_gap_eV": 0.0, "states_at_fermi_level_per_eV_per_atom": 0.54, "unenhanced_sommerfeld_coefficient_mJ_per_K2_per_mol_of_atoms": 1.28, "density_g_per_cm3": 5.17, "volume_Å3_per_atom": 23.44, "magnetic_order": "none", "dimensions_of_bonding": 3, "is_polar": false, "nearest_neighbours_Å": {"La–S": 2.86, "Y–S": 2.86}, "neighbours": {"La": "6 S at 2.86 Å [LaS₆ octahedron]", "Y": "6 S at 2.86 Å [YS₆ octahedron]", "S1": "2 La at 2.86 Å and 4 Y at 2.86 Å", "S2": "2 Y at 2.86 Å and 4 La at 2.86 Å"}, "lowest_mixture_of_other_formulas": [{"formula": "LaY2S3", "space_group": "P-3m1", "share_of_atoms": 0.75, "formation_energy_eV_per_atom": -2.325, "structure_is_from": "OQMD"}, {"formula": "LaS", "space_group": "Fm-3m", "share_of_atoms": 0.25, "formation_energy_eV_per_atom": -2.435, "structure_is_from": "the Materials Project"}], "energy_above_that_mixture_meV_per_atom": 55}, "notes_on_the_results": {"notes": ["Through its 6 S, La shares edges with 4 La and 8 Y, and corners with 6 La (La–S–La 180°). Through its 6 S, Y shares edges with 8 La and 4 Y, and corners with 6 Y (Y–S–Y 180°).", "The crystal lies 57 meV per atom above another structure of this formula, one built by analogy with a form of LaTmS₂, in space group R-3m. That structure has a formation energy of −2.354 eV per atom and 23.3 Å³ per atom, and is listed with 4 atoms in its primitive cell. On its own mesh of k-points, that structure's gap is zero in r²SCAN.", "No lower state came from starting with parallel or opposed spins."]}, "run_times": {"relaxation_and_ground_state": ["The learned potential PET-MAD, first guess at the structure, which DFT may not use (4 atoms): 10 s on 4 vCPUs (Intel Xeon).", "r²SCAN single point, 13 runs: from 4 s (4 atoms, 392 k-points, light settings) to 14 s (8 atoms, 216 k-points, spin-polarised, light settings) on 4 vCPUs (AMD EPYC), summing to 1.8 min.", "r²SCAN relaxation (4 atoms, 392 k-points, 4 steps): 8 s on 4 vCPUs (AMD EPYC).", "r²SCAN relaxation (4 atoms, 2,268 k-points, 4 steps): 13 s on 16 vCPUs (AMD EPYC).", "r²SCAN single point with band energies (4 atoms, 490 k-points, bands at 205 k-points): 7 s on 4 vCPUs (AMD EPYC).", "Together these used 12 vCPU-minutes."]}}